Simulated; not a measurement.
{"material": "amorphous SiO₂/largely crystalline HfO₂ with an oxide layer of 75% Sc and 25% Mg", "family": "dipole layers between amorphous silica and largely crystalline hafnia", "design": {"dopant": "Mg", "codopant": "Sc", "share": 75}, "added_cations_1e14_per_cm2": {"Mg": 1.81, "Sc": 5.44}, "method": "Learned potentials made this structure. NEP89 quenched the two films, and PET-MAD relaxed them, and then, with every mass set to 25 u, melted the middle of the stack at 5000 K, held it at 3200 K for 4.5 ps, cooled it to 1400 K in 9 ps and then to 100 K, and relaxed it. r²SCAN at 500 eV (PAW, Γ point, dipole correction) then relaxed it for up to 12 steps, towards 0.12 eV/Å. Atoms tagged 0 stayed where the potentials put them, and those tagged 2 moved as one body. The undoped stacks' and crystalline oxides' values were calculated beforehand in the DFT code, with the same PAW files. A threshold shift is the vacuum step of a blank, which is the same stack with a layer of HfO₂, less this stack's.", "check_against_measurements": "This method missed its check: for six elements, differences between mean shifts were 0.32 V off, where 0.25 was allowed and predicting no change gives 0.44. That supports a large change's direction, and not its size. The other quantities are unchecked. Measured with Sc alone, in other stacks: −0.05 V for a whole film of its oxide, with fixed charge taken out (Adachi et al., ECS Transactions 11(4), 157, 2007).", "limits": "There is no silicon channel, gate metal or fixed charge, and the layer was put at the interface by hand. The potentials have no explicit long-range electrostatics. PET-MAD's energies favour large dipoles more than r²SCAN's do, so it probably exaggerates differences between layers. The slab's free faces can set its gap. The melt's height is fixed by an assumed volume for each oxide, which the added thickness mostly repeats.", "note": "This is one small glass. Its step scatters from glass to glass by 0.6 to 1.2 V, depending on the layer, so only the mean of many is a prediction. A state's shares are as the DFT code divides it among the atoms, and another division would give other shares.", "zero_of_the_shifts": "The blank only adds HfO₂ to HfO₂, which should shift nothing, yet its vacuum step lies 0.26 ± 0.05 V from that of the stack with no layer, for an unknown cause. So the zero of these shifts is unsure by about that much, and those from the blank were mostly more negative than the measured ones. This layer's mean shift is negative from the blank and positive from the stack with no layer, so the calculation doesn't show which way it moves a threshold.", "threshold_shift_of_all_cells_V": {"mean": -0.183, "standard_error": 0.07, "cells": 128, "mean_from_the_stack_with_no_layer": 0.082}, "r2SCAN": {"vacuum_step_hafnia_less_silica_eV": -0.955, "slab_gap_eV": 4.348, "highest_filled_state_shares": {"Si": 0.0, "O": 0.95, "Hf": 0.05, "Sc": 0.0, "Mg": 0.0}, "lowest_empty_state_shares": {"Si": 0.01, "O": 0.27, "Hf": 0.14, "Sc": 0.57, "Mg": 0.01}, "threshold_shift_V": -0.829, "largest_force_left_eV_per_angstrom": 0.108, "dopants": {"Mg": {"effective_coordination_number": 4.16, "oxygen_bond_angstrom": 2.026, "share_of_its_oxygens_on_Si": 0.89, "share_of_its_oxygens_on_Hf": 0.44}, "Sc": {"effective_coordination_number": 4.84, "oxygen_bond_angstrom": 2.083, "share_of_its_oxygens_on_Si": 0.38, "share_of_its_oxygens_on_Hf": 0.81}}, "Si_O_Si_bridges": 40, "oxygens_on_one_Si": 16, "O_O_bonds": 0}, "structure_from_the_learned_potentials": {"cell_angstrom": [10.5, 10.5, 29.0], "elements": "Si Si Si O O Si O Si O O O O O Si O Si O Si O O O Si O O Si O O O O O Si Si Si O Si Si O Si O O O O Si O Si O O O O O Si Si O O O Si Si O O O Si O O Si O O O O O O O O O O Hf O Hf Hf Hf O O Hf O O O O O O Hf Hf O Hf Hf O O Hf Hf O O Hf Hf Hf O O O Hf O Hf O Hf Hf O O O O O Hf O O Hf O O O O O O O O O O Hf O O O O O Hf O O Hf O O O Hf Sc O O Sc O O O O Sc O Mg O Sc O Sc O O Sc Mg", "tags": "0111111110000101010111011111001000110011111001111100000000010000100101112111222211211221122121221212212121112212111211221111212112112221212222211111111111111111111", "positions_angstrom": [[6.223, 4.49, 6.81], [5.721, 4.252, 9.781], [8.217, 2.804, 10.955], [3.45, 6.266, 17.633], [8.318, 7.964, 13.007], [0.93, 5.848, 11.07], [0.922, 4.956, 9.718], [9.833, 7.586, 12.596], [9.916, 6.25, 11.608], [4.187, 0.811, 6.159], [7.568, 8.087, 6.261], [6.368, 3.982, 8.338], [7.666, 4.291, 6.062], [3.642, 7.064, 16.232], [9.73, 7.758, 7.742], [4.238, 2.295, 11.549], [4.166, 2.169, 8.354], [7.032, 0.14, 15.118], [9.373, 4.705, 7.996], [8.479, 2.786, 12.511], [0.681, 1.135, 13.136], [2.1, 0.542, 12.666], [4.89, 8.663, 6.614], [0.213, 7.233, 13.917], [7.074, 8.943, 12.55], [7.0, 6.982, 11.13], [6.905, 9.627, 11.076], [2.659, 1.989, 11.9], [3.679, 10.112, 8.453], [10.27, 10.38, 7.47], [7.349, 10.448, 9.734], [9.988, 9.17, 8.484], [6.169, 7.696, 7.07], [6.127, 0.39, 8.635], [5.854, 7.183, 10.045], [4.528, 7.316, 12.388], [9.416, 6.224, 5.713], [9.2, 7.764, 6.208], [9.575, 3.295, 10.236], [1.622, 5.053, 12.306], [3.057, 0.291, 13.949], [10.37, 8.796, 11.627], [1.246, 8.784, 10.728], [8.571, 9.499, 9.161], [10.389, 3.931, 9.009], [4.573, 7.842, 10.838], [7.826, 1.417, 10.252], [7.019, 3.99, 10.803], [1.747, 7.231, 10.798], [6.857, 4.606, 14.052], [9.216, 4.729, 6.366], [3.746, 9.859, 6.833], [6.428, 7.874, 8.694], [5.076, 3.48, 6.204], [2.205, 9.547, 6.292], [0.645, 10.102, 6.137], [0.906, 2.618, 6.467], [0.977, 9.071, 9.104], [0.717, 1.18, 5.665], [5.222, 5.751, 9.637], [3.995, 2.358, 6.733], [5.842, 6.102, 6.772], [2.51, 2.918, 6.341], [4.596, 0.791, 9.116], [4.626, 0.942, 10.715], [0.59, 2.769, 8.087], [10.373, 3.712, 5.79], [2.154, 9.909, 11.473], [10.183, 8.895, 5.442], [4.036, 5.85, 15.226], [5.041, 2.66, 12.877], [4.923, 5.744, 12.609], [9.82, 4.706, 21.736], [7.856, 3.227, 19.206], [8.336, 3.34, 14.441], [2.759, 3.554, 14.315], [1.071, 0.571, 22.029], [6.32, 8.479, 23.126], [2.816, 3.232, 23.128], [6.32, 9.953, 21.737], [4.675, 3.209, 19.096], [9.736, 2.106, 19.366], [6.319, 1.98, 21.544], [1.012, 1.92, 15.893], [3.811, 8.746, 18.964], [4.568, 1.936, 23.501], [1.07, 1.941, 23.502], [4.542, 0.761, 19.887], [4.851, 9.85, 17.682], [9.82, 3.234, 23.129], [2.821, 9.956, 21.743], [9.979, 7.104, 19.356], [6.317, 3.231, 23.128], [0.073, 9.344, 15.895], [1.07, 7.189, 23.502], [9.823, 8.483, 23.13], [4.792, 4.203, 14.176], [2.82, 1.983, 21.543], [6.36, 0.744, 17.957], [4.57, 0.569, 22.028], [4.567, 5.817, 22.022], [8.082, 10.025, 18.195], [6.323, 7.229, 21.539], [4.514, 6.096, 19.933], [8.066, 1.936, 23.5], [0.378, 7.495, 16.34], [6.302, 5.479, 17.886], [2.963, 1.884, 19.13], [8.071, 7.186, 23.495], [1.069, 5.822, 22.026], [6.268, 6.878, 19.336], [1.066, 4.383, 23.555], [1.109, 1.292, 19.738], [10.322, 3.763, 18.425], [4.644, 8.327, 16.251], [4.568, 4.377, 23.55], [0.468, 3.79, 16.485], [2.565, 3.275, 17.52], [9.826, 1.985, 21.545], [2.82, 8.481, 23.128], [8.855, 3.917, 16.332], [9.483, 0.992, 17.706], [1.137, 7.789, 18.198], [9.427, 6.494, 17.487], [8.068, 4.378, 23.551], [8.067, 0.769, 19.927], [9.822, 9.956, 21.742], [6.486, 8.649, 18.48], [10.29, 3.752, 14.334], [6.319, 4.703, 21.736], [2.774, 7.159, 19.373], [8.114, 6.107, 19.823], [4.571, 7.184, 23.495], [2.818, 7.232, 21.542], [9.83, 7.235, 21.542], [3.36, 0.738, 17.468], [8.068, 5.818, 22.024], [9.271, 8.877, 19.201], [2.817, 4.705, 21.74], [8.07, 0.567, 22.029], [4.572, 9.626, 23.553], [8.068, 9.628, 23.554], [1.072, 9.631, 23.558], [6.271, 2.025, 19.483], [1.205, 3.136, 13.132], [3.227, 7.684, 13.238], [4.48, 3.495, 10.482], [2.012, 6.198, 14.077], [7.239, 10.2, 13.567], [5.461, 0.099, 15.51], [1.11, 5.547, 15.869], [2.3, 7.726, 15.632], [8.262, 4.787, 17.999], [4.851, 3.241, 15.94], [6.934, 5.472, 12.279], [1.117, 6.04, 19.988], [9.972, 0.592, 15.755], [5.644, 8.329, 13.14], [4.429, 4.409, 17.533], [7.957, 1.519, 15.139], [7.94, 9.772, 16.162], [3.075, 1.957, 15.798], [4.243, 9.303, 14.429]]}, "structure_after_r2SCAN": {"cell_angstrom": [10.5, 10.5, 29.0], "elements": "Si Si Si O O Si O Si O O O O O Si O Si O Si O O O Si O O Si O O O O O Si Si Si O Si Si O Si O O O O Si O Si O O O O O Si Si O O O Si Si O O O Si O O Si O O O O O O O O O O Hf O Hf Hf Hf O O Hf O O O O O O Hf Hf O Hf Hf O O Hf Hf O O Hf Hf Hf O O O Hf O Hf O Hf Hf O O O O O Hf O O Hf O O O O O O O O O O Hf O O O O O Hf O O Hf O O O Hf Sc O O Sc O O O O Sc O Mg O Sc O Sc O O Sc Mg", "tags": "0111111110000101010111011111001000110011111001111100000000010000100101112111222211211221122121221212212121112212111211221111212112112221212222211111111111111111111", "positions_angstrom": [[6.223, 4.49, 6.81], [5.743, 4.263, 9.785], [8.238, 2.81, 10.954], [3.516, 6.422, 17.556], [8.344, 7.991, 12.992], [0.938, 5.879, 11.03], [0.921, 4.986, 9.679], [9.858, 7.62, 12.57], [9.93, 6.288, 11.575], [4.187, 0.811, 6.159], [7.568, 8.087, 6.261], [6.368, 3.982, 8.338], [7.666, 4.291, 6.062], [3.734, 7.191, 16.147], [9.73, 7.758, 7.742], [4.246, 2.312, 11.538], [4.166, 2.169, 8.354], [7.117, 0.24, 15.033], [9.373, 4.705, 7.996], [8.516, 2.799, 12.505], [0.688, 1.162, 13.146], [2.105, 0.583, 12.645], [4.89, 8.663, 6.614], [0.259, 7.266, 13.87], [7.115, 8.985, 12.522], [7.041, 7.029, 11.097], [6.907, 9.656, 11.055], [2.656, 2.028, 11.871], [3.679, 10.112, 8.453], [10.27, 10.38, 7.47], [7.357, 10.467, 9.72], [9.988, 9.17, 8.484], [6.169, 7.696, 7.07], [6.127, 0.39, 8.635], [5.872, 7.197, 10.039], [4.566, 7.374, 12.355], [9.416, 6.224, 5.713], [9.2, 7.764, 6.208], [9.603, 3.298, 10.246], [1.638, 5.08, 12.249], [3.104, 0.372, 13.899], [10.381, 8.835, 11.609], [1.258, 8.814, 10.72], [8.571, 9.499, 9.161], [10.389, 3.931, 9.009], [4.602, 7.888, 10.806], [7.837, 1.439, 10.229], [7.047, 4.003, 10.795], [1.759, 7.263, 10.783], [6.93, 4.694, 13.991], [9.216, 4.729, 6.366], [3.746, 9.859, 6.833], [6.428, 7.874, 8.694], [5.076, 3.48, 6.204], [2.205, 9.547, 6.292], [0.645, 10.102, 6.137], [0.906, 2.618, 6.467], [0.977, 9.071, 9.104], [0.717, 1.18, 5.665], [5.242, 5.761, 9.655], [3.995, 2.358, 6.733], [5.842, 6.102, 6.772], [2.51, 2.918, 6.341], [4.596, 0.791, 9.116], [4.627, 0.952, 10.716], [0.59, 2.769, 8.087], [10.373, 3.712, 5.79], [2.159, 9.95, 11.455], [10.183, 8.895, 5.442], [4.163, 5.939, 15.201], [5.046, 2.683, 12.867], [4.974, 5.803, 12.565], [9.927, 4.92, 21.613], [7.964, 3.408, 19.092], [8.406, 3.454, 14.412], [2.814, 3.737, 14.239], [1.178, 0.785, 21.906], [6.427, 8.693, 23.003], [2.923, 3.447, 23.005], [6.427, 10.167, 21.614], [4.769, 3.389, 18.973], [9.843, 2.271, 19.239], [6.426, 2.195, 21.42], [1.123, 2.067, 15.756], [3.868, 8.952, 18.824], [4.675, 2.15, 23.378], [1.177, 2.155, 23.378], [4.659, 0.947, 19.766], [4.967, 10.024, 17.57], [9.926, 3.449, 23.005], [2.928, 10.17, 21.62], [10.074, 7.291, 19.231], [6.424, 3.446, 23.005], [0.164, 9.478, 15.708], [1.177, 7.403, 23.379], [9.93, 8.698, 23.007], [4.867, 4.288, 14.108], [2.927, 2.197, 21.42], [6.471, 0.94, 17.823], [4.676, 0.783, 21.905], [4.674, 6.032, 21.898], [8.195, 10.214, 18.083], [6.43, 7.444, 21.416], [4.619, 6.315, 19.82], [8.172, 2.15, 23.376], [0.465, 7.644, 16.225], [6.385, 5.666, 17.774], [3.074, 2.06, 19.022], [8.178, 7.4, 23.372], [1.176, 6.036, 21.902], [6.368, 7.07, 19.22], [1.173, 4.597, 23.432], [1.217, 1.47, 19.627], [10.444, 3.939, 18.354], [4.724, 8.458, 16.173], [4.675, 4.591, 23.426], [0.582, 3.916, 16.427], [2.639, 3.436, 17.406], [9.933, 2.199, 21.422], [2.927, 8.696, 23.005], [8.942, 4.009, 16.28], [9.602, 1.16, 17.566], [1.214, 7.973, 18.071], [9.511, 6.658, 17.367], [8.175, 4.593, 23.428], [8.166, 0.956, 19.803], [9.929, 10.17, 21.618], [6.578, 8.855, 18.391], [10.349, 3.894, 14.261], [6.426, 4.917, 21.613], [2.862, 7.365, 19.263], [8.209, 6.296, 19.702], [4.678, 7.398, 23.372], [2.925, 7.447, 21.418], [9.937, 7.449, 21.419], [3.47, 0.915, 17.364], [8.175, 6.032, 21.901], [9.379, 9.066, 19.084], [2.924, 4.919, 21.617], [8.176, 0.782, 21.905], [4.679, 9.84, 23.43], [8.175, 9.842, 23.431], [1.179, 9.845, 23.435], [6.379, 2.214, 19.355], [1.238, 3.19, 13.108], [3.257, 7.731, 13.184], [4.498, 3.508, 10.474], [2.077, 6.216, 14.021], [7.316, 10.264, 13.496], [5.541, 0.216, 15.413], [1.199, 5.667, 15.814], [2.391, 7.818, 15.523], [8.338, 4.97, 17.888], [4.935, 3.342, 15.864], [7.011, 5.537, 12.236], [1.214, 6.24, 19.87], [10.088, 0.727, 15.575], [5.681, 8.386, 13.108], [4.512, 4.586, 17.412], [8.028, 1.621, 15.053], [8.024, 9.876, 16.073], [3.172, 2.084, 15.712], [4.299, 9.397, 14.362]]}, "run_times": ["melt and quench of 2 cells with the learned potential PET-MAD, 64 runs (163 atoms): 2,967 to 6,470 s each on 4 vCPUs (AMD EPYC, Intel Xeon).", "r²SCAN relaxation, 128 runs (163 atoms): 99 to 826 s each on 16 vCPUs (AMD EPYC, Intel Xeon).", "HSE06 single point, 4 runs (163 atoms): 669 to 952 s each on 16 vCPUs (Intel Xeon)."]}